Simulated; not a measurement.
{"formula": "Ca6Sn2NF", "space_group": "Fm-3m", "property": "Seebeck coefficient against doping and temperature", "of": {"carriers": "holes"}, "method": {"name": "Boltzmann equation at a constant relaxation time, on r²SCAN's bands with spin–orbit coupling", "program": "The DFT code and BoltzTraP2 26.3.1", "known_error": "In our tests on 18 doped crystals with gaps under 1 eV in r²SCAN, it missed 76 measured coefficients by 24 μV/K in the median, and nine in ten by under 100."}, "notes": ["BoltzTraP2 interpolated the bands from 66 k-points that symmetry leaves distinct, and misses further points near the edges by about 3 meV.", "Each mass is that of one parabolic band with as many holes and the same conductivity or Seebeck coefficient. Those are of the holes alone, and count the undoped crystal's own among them.", "While one sign of carrier conducts, the coefficient depends on how the relaxation time changes with energy, and not on its length. The second set of values has scattering in proportion to the density of states, which in doped crystals missed measurements by more, nearly always falling short, and sometimes had the wrong sign.", "Doping only moves the Fermi level in the static crystal's bands, which is crude at 10²¹ per cm³. Phonon drag and polarons are left out, and whether the crystal can be so doped or so heated isn't calculated.", "The remaining notes are on the crystal's structure and ground state.", "With spin–orbit coupling a gap in r²SCAN is usually too narrow, so it needn't be nearer the real one than the gap without."], "caution": "Some of these results are doubtful; see the notes after them.", "structure": {"cell": {"a": 9.78}, "sites": [["Ca", "24e", 0.241, 0, 0], ["Sn", "8c", 0.25, 0.25, 0.25], ["N", "4a", 0, 0, 0], ["F", "4b", 0.5, 0.5, 0.5]], "relaxed_in": "r²SCAN", "starting_structure": "a calculated one from the Materials Project"}, "values": {"net_doping_per_cm3": [1e+18, 1e+19, 1e+20, 1e+21], "seebeck_coefficient_microvolt_per_K": {"300 K": [314, 144, 57, null], "600 K": [148, 236, 112, null], "900 K": [29, 185, 163, 85]}, "seebeck_coefficient_with_scattering_by_density_of_states_microvolt_per_K": {"300 K": [245, 80, 12, null], "600 K": [138, 152, 32, null], "900 K": [35, 119, 60, -14]}, "conductivity_over_relaxation_time_1e18_per_ohm_m_s": {"300 K": [0.2, 1.8, 12, null], "600 K": [0.34, 1.5, 11, null], "900 K": [1.3, 1.7, 9.7, 55]}, "undoped_seebeck_coefficient_microvolt_per_K": {"300 K": -19, "600 K": -5, "900 K": 3}, "undoped_seebeck_coefficient_with_scattering_by_density_of_states_microvolt_per_K": {"300 K": 63, "600 K": 34, "900 K": 19}, "undoped_conductivity_over_relaxation_time_1e18_per_ohm_m_s": {"300 K": 0.0088, "600 K": 0.31, "900 K": 1.3}, "undoped_carriers_of_each_sign_per_cm3": {"300 K": 2.1e+16, "600 K": 1e+18, "900 K": 5.4e+18}, "fermi_level_below_the_valence_band_top_eV": {"300 K": [-0.03, 0.05, 0.21, null], "600 K": [-0.1, 0.0, 0.19, null], "900 K": [-0.12, -0.06, 0.15, 0.48]}, "conductivity_mass_in_electron_masses": {"300 K": [0.14, 0.16, 0.24, null], "600 K": [0.19, 0.2, 0.26, null], "900 K": [0.24, 0.24, 0.29, 0.52]}, "seebeck_mass_in_electron_masses": {"300 K": [0.25, 0.27, 0.41, null], "600 K": [0.31, 0.33, 0.44, null], "900 K": [0.4, 0.41, 0.5, 0.99]}, "highest_power_factor_over_relaxation_time_1e10_W_per_m_K2_s": {"300 K": 4.3, "600 K": 18, "900 K": 39}, "doping_at_that_power_factor_per_cm3": {"300 K": 8e+20, "600 K": 9e+20, "900 K": 1e+21}, "seebeck_coefficient_at_that_power_factor_microvolt_per_K": {"300 K": 29, "600 K": 57, "900 K": 85}, "with_a_coefficient_of_at_least_100_microvolt_per_K": {"highest_power_factor_over_relaxation_time_1e10_W_per_m_K2_s": {"300 K": 3.7, "600 K": 14, "900 K": 35}, "doping_at_that_power_factor_per_cm3": {"300 K": 2e+19, "600 K": 1e+20, "900 K": 5e+20}, "seebeck_coefficient_at_that_power_factor_microvolt_per_K": {"300 K": 117, "600 K": 100, "900 K": 100}}, "gap_of_these_bands_eV": 0.27}, "ground_state": {"method": "r²SCAN", "program": "dft", "energy_above_hull_meV_per_atom": 0, "magnetic_order": "none"}, "notes_on_the_results": {"notes": ["The undoped crystal's own electrons and holes change the coefficient by 10 μV/K or more up to 10¹⁸ per cm³ at 600 K and up to 10¹⁹ at 900 K, and the second set's often at heavier doping and lower temperature too. Those values hang on the gap, and on giving electrons and holes the same relaxation time. r²SCAN usually makes a gap too narrow. HSE06 gives these bands a gap of 0.51 eV.", "The bands have a gap of 0.27 eV, against a gap of 0.38 eV without spin–orbit coupling.", "Within 0.3 eV of their top, the valence bands have maxima at Γ (one valley, shared by 2 bands).", "The undoped values hang on the gap, and the coefficient above all on the assumption that electrons and holes have the same relaxation time. At 300 and 600 K the two sets disagree even in its sign, so the bands alone don't settle it. At 300 K they hold only for a perfect crystal, since a real one's defects can outnumber so few carriers.", "A null Seebeck coefficient at one doping is where the Fermi level would lie over 0.5 eV beyond the gap, which wasn't calculated.", "The highest power factor is sought among the dopings of 10¹⁷ to 10²¹ per cm³ that give the coefficient the carriers' own sign, and leave the Fermi level within 0.5 eV of the gap. At 300, 600 and 900 K it is still rising at one of those limits. At 300, 600 and 900 K its coefficient is under 100 μV/K in size, so the carriers' own conduction of heat would leave a poor thermoelectric.", "The remaining notes are on the crystal's structure and ground state.", "In r²SCAN, a gap as narrow as this crystal's is often half the real one, or less."]}, "run_times": {"this_property": ["r²SCAN+SOC single point with band energies, 4 runs (10 atoms, 5×5×5 k-mesh): from 10 s (bands at 16 k-points) to 14 s (bands at 35 k-points) on 16 vCPUs (AMD EPYC), summing to 46 s.", "BoltzTraP2, band interpolation and Boltzmann transport (10 atoms, 11 bands, 66 irreducible k-points): 6 s on 4 vCPUs (Intel Xeon).", "BoltzTraP2, band interpolation and search for valleys (10 atoms, 11 bands, 66 irreducible k-points): 6 s on 4 vCPUs (Intel Xeon).", "Together these used 13 vCPU-minutes."]}}